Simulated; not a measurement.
{"formula": "LaTa4O12", "space_group": "Im-3m", "property": "orbital make-up of the electronic states", "method": {"name": "r²SCAN, with Löwdin's projections of the states", "program": "our DFT code", "known_error": "In our tests on 61 crystals, our DFT code and VASP agreed within 0.05 eV on a centre and 1 point on a share nine times in ten, but another choice of orbitals often changes a share by 10 to 60% of itself, and typically moves a centre by 0.1 eV, or by 0.3 for an early metal's d and 0.7 for a metal's p."}, "notes": ["Our DFT code projects the states on free atoms' orbitals, made orthogonal by Löwdin's method, and our own script averages over energy, so counts and shares are approximate.", "A shell's centre is the mean energy of the middle 80% of its filled states, over all its element's atoms, and its marks are the means around their 10% and 90% points. Its count includes its share of the bonds, so a formally empty shell has one too.", "What a shell has below the lowest energy that is counted, as in the 2s bands of N, O and F, is left out, so its count can be short.", "Energies are from the Fermi level, and states are counted down to −12 eV. A shell may have gaps between its marks, so its centre is a mean and needn't be a level. Weight in a distant band can pull a mark far out, and the centre too.", "Densities of states are of both spins, and are converged to about 5%, except beside narrow peaks and in dips. Those at the Fermi level are averaged over about 0.1 eV, so beside a steep edge they take in its tail.", "The rest of the states lies in shells that aren't named, such as most elements' outer s, or in no orbital, as between the atoms. Most metals' empty p shells aren't projected on, so their neighbours' counts and shares take in part of that weight.", "The d shell of La is wide enough to take in part of the neighbours' states, so its weight in the filled states and at the Fermi level can be too high.", "The f shell of La is empty in the free atom, so its count is mixed in from other states, and its weight in the filled states and at the Fermi level depends much on the projection.", "These states are calculated without spin–orbit coupling, which would split Ta 5d.", "The remaining notes are on the crystal's structure and ground state.", "Without a U, r²SCAN can turn an insulating oxide or halide with moments into a metal.", "r²SCAN can give a metal moments that are too large, or that the real one lacks, and can choose the wrong order."], "caution": "The crystal's structure or ground state is in some doubt; see the notes after the results.", "structure": {"cell": {"a": 7.881}, "sites": [["La", "2a", 0, 0, 0], ["Ta", "8c", 0.25, 0.25, 0.25], ["O", "24h", 0, 0.2403, 0.2403]], "relaxed_in": "r²SCAN", "starting_structure": "a calculated one from the Alexandria database"}, "values": {"filled_shells": {"La 5d": {"electrons_per_atom": 1.0, "centre_eV": -2.97, "lower_mark_eV": -4.8, "upper_mark_eV": -1.0}, "La 4f": {"electrons_per_atom": 0.2, "centre_eV": -1.76, "lower_mark_eV": -3.8, "upper_mark_eV": -0.5}, "Ta 5d": {"electrons_per_atom": 2.2, "centre_eV": -3.8, "lower_mark_eV": -5.5, "upper_mark_eV": -2.1}, "O 2p": {"electrons_per_atom": 4.8, "centre_eV": -2.4, "lower_mark_eV": -4.9, "upper_mark_eV": -0.6}}, "states_at_the_fermi_level_per_eV_per_atom": 0.2, "mean_states_per_eV_per_atom_in_ranges_from_the_fermi_level": {"−1.5 to 0 eV": 0.86, "−0.3 to 0 eV": 0.3, "0 to 0.3 eV": 0.18, "0 to 1.5 eV": 0.039}, "shares_at_the_fermi_level_percent": {"O 2p": 98, "Ta 5d": 1, "the rest": 1}, "states_at_the_fermi_level_per_eV_per_atom_of_its_element": {"La 5d": 0.006, "La 4f": 0.014, "Ta 5d": 0.006, "O 2p": 0.27}}, "ground_state": {"method": "r²SCAN", "program": "our DFT code", "energy_above_hull_meV_per_atom": 104, "magnetic_order": "ferromagnetic", "kind_of_order_is_decided_in_this_method": false}, "notes_on_the_results": {"notes": ["Within 1.5 eV of the Fermi level the density of states, per eV and atom and averaged over about 0.1 eV, is highest (1.34) at −1.10 eV. It stays above half of that from −1.78 to −0.58 eV, which reaches beyond those 1.5 eV. Within 1.5 eV of the Fermi level it is lowest (0.000) at the upper end of that range.", "The remaining notes are on the crystal's structure and ground state.", "The magnetic order is undecided, since the lowest states are too close to rank with confidence."]}, "run_times": {"this_property": ["Our DFT code, r²SCAN single point with density of states (17 atoms, 7×7×7 k-mesh, 12×12×12 k-mesh for the density of states, spin-polarised): 29 s on 16 vCPUs (AMD EPYC)."]}}